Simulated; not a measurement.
{"formula": "Zr3Pd", "space_group": "Pm-3n", "property": "orbital make-up of the electronic states", "method": {"name": "r²SCAN, with Löwdin's projections of the states", "program": "our DFT code", "known_error": "In our tests on 61 crystals, our DFT code and VASP agreed within 0.05 eV on a centre and 1 point on a share nine times in ten, but another choice of orbitals often changes a share by 10 to 60% of itself, and typically moves a centre by 0.1 eV, or by 0.3 for an early metal's d and 0.7 for a metal's p."}, "notes": ["Our DFT code projects the states on free atoms' orbitals, made orthogonal by Löwdin's method, and our own script averages over energy, so counts and shares are approximate.", "A shell's centre is the mean energy of the middle 80% of its filled states, over all its element's atoms, and its marks are the means around their 10% and 90% points. Its count includes its share of the bonds, so a formally empty shell has one too.", "Energies are from the Fermi level, and states are counted down to −12 eV, or −17 for Zr 4d. A shell may have gaps between its marks, so its centre is a mean and needn't be a level. Weight in a distant band can pull a mark far out, and the centre too.", "Densities of states are of both spins, and are converged to about 5%, except beside narrow peaks and in dips. Those at the Fermi level are averaged over about 0.1 eV, so beside a steep edge they take in its tail.", "The rest of the states lies in shells that aren't named, such as most elements' outer s, or in no orbital, as between the atoms. Most metals' empty p shells aren't projected on, so their neighbours' counts and shares take in part of that weight."], "structure": {"cell": {"a": 5.473}, "sites": [["Zr", "6c", 0.25, 0, 0.5], ["Pd", "2a", 0, 0, 0]], "relaxed_in": "r²SCAN", "starting_structure": "a calculated one from the Alexandria database"}, "values": {"filled_shells": {"Zr 4d": {"electrons_per_atom": 3.1, "centre_eV": -1.38, "lower_mark_eV": -3.6, "upper_mark_eV": -0.2}, "Pd 4d": {"electrons_per_atom": 9.1, "centre_eV": -3.44, "lower_mark_eV": -3.9, "upper_mark_eV": -2.3}}, "states_at_the_fermi_level_per_eV_per_atom": 1.29, "mean_states_per_eV_per_atom_in_ranges_from_the_fermi_level": {"−1.5 to 0 eV": 1.29, "−0.3 to 0 eV": 1.18, "0 to 0.3 eV": 1.04, "0 to 1.5 eV": 1.01}, "shares_at_the_fermi_level_percent": {"Zr 4d": 81, "Pd 4d": 4, "the rest": 15}, "states_at_the_fermi_level_per_eV_per_atom_of_its_element": {"Zr 4d": 1.39, "Pd 4d": 0.22}}, "ground_state": {"method": "r²SCAN", "program": "our DFT code", "energy_above_hull_meV_per_atom": 75, "magnetic_order": "none"}, "notes_on_the_results": {"notes": ["Within 1.5 eV of the Fermi level the density of states, per eV and atom and averaged over about 0.1 eV, is highest (2.02) at +1.15 eV. It stays above half of that from +0.98 to +1.48 eV. Within 1.5 eV of the Fermi level it is lowest (0.41) at +0.75 eV.", "The remaining notes are on the crystal's structure and ground state.", "Another structure of this formula, one from Alexandria in space group Cmcm, lies 50 meV per atom below the crystal."]}, "run_times": {"this_property": ["Our DFT code, r²SCAN single point with density of states (8 atoms, 7×7×7 k-mesh, 12×12×12 k-mesh for the density of states): 29 s on 4 vCPUs (Intel Xeon)."]}}